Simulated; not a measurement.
{"formula": "C10H10BaO8S2", "space_group": "C2/c", "property": "orbital make-up of the electronic states", "method": {"name": "r²SCAN+rVV10, with Löwdin's projections of the states", "program": "our DFT code", "known_error": "In our tests on 61 crystals, our DFT code and VASP agreed within 0.05 eV on a centre and 1 point on a share nine times in ten, but another choice of orbitals often changes a share by 10 to 60% of itself, and typically moves a centre by 0.1 eV, or by 0.3 for an early metal's d and 0.7 for a metal's p."}, "notes": ["Our DFT code projects the states on free atoms' orbitals, made orthogonal by Löwdin's method, and our own script averages over energy, so counts and shares are approximate.", "A shell's centre is the mean energy of the middle 80% of its filled states, over all its element's atoms, and its marks are the means around their 10% and 90% points. Its count includes its share of the bonds, so a formally empty shell has one too.", "Energies are from the valence-band top, and states are counted down to −12 eV, or −17 for Ba 5p. A shell may have gaps between its marks, so its centre is a mean and needn't be a level. Weight in a distant band can pull a mark far out, and the centre too.", "The shares of the highest filled and the lowest empty state are means over any states that are degenerate with them. Those within 0.3 eV can differ, since a flatter band nearby can outweigh that state.", "The rest of the states lies in shells that aren't named, such as most elements' outer s, or in no orbital, as between the atoms. Most metals' empty p shells aren't projected on, so their neighbours' counts and shares take in part of that weight.", "The empty d shell of Ba is projected on for the shares, and not for the counts.", "The d shell of Ba is wide enough to take in part of the neighbours' states, so its weight in the filled states can be too high.", "These states are calculated without spin–orbit coupling, which would split Ba 5p.", "The remaining notes are on the crystal's structure and ground state.", "The gap in r²SCAN+rVV10 is typically 20 to 30% too narrow, by our tests."], "caution": "Some of these results are doubtful; see the notes after them.", "structure": {"cell": {"a": 22.504, "b": 5.662, "c": 10.086, "beta": 92.76}, "sites": [["Ba", "4e", 0, 0.1536, 0.25], ["H", "8f", 0.0684, 0.1153, 0.5194], ["H", "8f", 0.0559, 0.3447, 0.5983], ["H", "8f", 0.1556, -0.0056, 0.0963], ["H", "8f", 0.1621, 0.3221, 0.3135], ["H", "8f", 0.2302, 0.2628, 0.702], ["C", "8f", 0.177, 0.3757, 0.9366], ["C", "8f", 0.1949, 0.4334, 0.3647], ["C", "8f", 0.2022, 0.0307, 0.0837], ["C", "8f", 0.2189, 0.2253, 0.0057], ["C", "8f", 0.2441, 0.1127, 0.6449], ["O", "8f", 0.0425, 0.1832, 0.5839], ["O", "8f", 0.0701, 0.4849, 0.8484], ["O", "8f", 0.0825, 0.3353, 0.0746], ["O", "8f", 0.0937, 0.0692, 0.8876], ["S", "8f", 0.0997, 0.3136, 0.9364]], "relaxed_in": "r²SCAN+rVV10", "starting_structure": "a measured one from the Crystallography Open Database"}, "values": {"filled_shells": {"Ba 5p": {"electrons_per_atom": 6.0, "centre_eV": -10.68, "lower_mark_eV": -11.2, "upper_mark_eV": -8.6}, "H 1s": {"electrons_per_atom": 0.6, "centre_eV": -6.03, "lower_mark_eV": -9.4, "upper_mark_eV": -3.2}, "C 2p": {"electrons_per_atom": 2.9, "centre_eV": -4.58, "lower_mark_eV": -9.5, "upper_mark_eV": -0.8}, "O 2p": {"electrons_per_atom": 4.9, "centre_eV": -3.51, "lower_mark_eV": -7.4, "upper_mark_eV": -1.3}, "S 3p": {"electrons_per_atom": 1.5, "centre_eV": -6.95, "lower_mark_eV": -10.6, "upper_mark_eV": -4.7}}, "shares_within_0.3_eV_of_the_valence_band_top_percent": {"C 2p": 91, "O 2p": 8, "the rest": 1}, "shares_within_0.3_eV_of_the_conduction_band_bottom_percent": {"C 2p": 92, "O 2p": 3, "S 3p": 1, "the rest": 4}, "shares_of_the_highest_filled_state_percent": {"C 2p": 90, "O 2p": 9, "the rest": 1}, "shares_of_the_lowest_empty_state_percent": {"C 2p": 92, "O 2p": 3, "S 3p": 1, "the rest": 4}}, "ground_state": {"method": "r²SCAN+rVV10", "program": "our DFT code", "energy_above_hull_meV_per_atom": 160, "magnetic_order": "none"}, "notes_on_the_results": {"notes": ["What a shell has below the lowest energy that is counted, as in the 2s bands of N, O and F, is left out, so its count can be short. That limit may run through a band here, so the marks and centres of S 3p may depend on it.", "The highest energy at which Ba 5p holds most of the states is −10.53 eV, with no empty range between that and the next filled states."]}, "run_times": {"this_property": ["Our DFT code, r²SCAN+rVV10 single point with density of states, 2 runs (62 atoms, 75 k-points, 600-point k-mesh for the density of states): 2.9 to 3.3 min each on 16 vCPUs (AMD EPYC).", "Of these, the runs added for the analysis of the shells (methods run: r²SCAN+rVV10) used 53 vCPU-minutes.", "Of these, the runs added for the analysis of the band edges (methods run: r²SCAN+rVV10) used 46 vCPU-minutes.", "A calculation may also rest on runs that weren't added for it."]}}